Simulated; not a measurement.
{"formula": "CaZnSi", "space_group": "P6_3/mmc", "property": "Bader charges", "method": {"name": "r²SCAN, with Bader's analysis of the density", "program": "our DFT code", "known_error": "In our tests on over 100 crystals, our DFT code's and VASP's mean charges of an element differed by 0.01 e in the median, and by about 0.3 e at most, in perchlorates, where our DFT code's match a calculation with all the electrons."}, "notes": ["A Bader charge is not an oxidation state: in a salt it's usually smaller, and in an alloy it also counts how the atoms share the space.", "Our own script averages the atoms' charges, and gives any maximum of the density on a bond between two like atoms of a non-metal or metalloid to those atoms.", "Electrons between the atoms, as in an electride, count as an atom's unless the density has a maximum there."], "caution": "The crystal's structure or ground state is in some doubt; see the notes after the results.", "values": {"mean_charges_e": {"Ca": 1.41, "Zn": -0.23, "Si": -1.18}, "mean_basin_volumes_Å3": {"Ca": 14.2, "Zn": 19.7, "Si": 29.2}}, "structure": {"cell": {"a": 4.195, "c": 8.285}, "sites": [["Ca", "2a", 0, 0, 0], ["Zn", "2c", "1/3", "2/3", 0.25], ["Si", "2d", "1/3", "2/3", 0.75]], "relaxed_in": "r²SCAN", "starting_structure": "a calculated one from the Materials Project"}, "ground_state": {"method": "r²SCAN", "program": "our DFT code", "energy_above_hull_meV_per_atom": 0, "magnetic_order": "none"}, "notes_on_the_results": {"notes": ["The remaining notes are on the crystal's structure and ground state.", "Learned potentials relaxed some other structures of this formula and put them higher, and DFT didn't calculate them, so one may still be lower."]}, "run_times": {"this_property": ["Our DFT code, r²SCAN single point with Bader charges (6 atoms, 864 k-points): 12 s on 4 vCPUs (Intel Xeon)."]}}